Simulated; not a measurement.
{"layers_of": "H", "formula": "H", "series": "Only the coverage changes.", "face": "tetragonal WSi₂(112)", "about": "Part of a network of reactions for the thermal atomic layer deposition of WSi2 on itself. The slab was cut from the crystal at rev-vdW-DF2's lattice (a = 3.226, c = 7.858 Å), and is 8.4 Å thick, with its lowest 57% of atoms held and Si outermost. In rev-vdW-DF2 it had the lowest surface energy of 19 endings of 9 low-index faces that aren't polar, each in its smallest cell, at chemical potentials midway between those of the film's equilibria with its two neighbouring solids. In rev-vdW-DF2's tests of this slab with Cl, CO and an adatom, a finer k-mesh than the energies' moved an energy of adsorption by up to 0.005 eV (0.3%), a wider cell (where the site was the same) by 0.04 eV (2.4%), and more held layers by 0.09 eV (5.5%), where the percentages are of those energies' mean size. Its outer atoms shift off their symmetric places, in patterns that lie within 0.02 eV a cell of one another. The film is taken to be this form of the crystal, though it may grow in another, or be amorphous.", "method": "Plane-wave PAW DFT in our DFT code. rev-vdW-DF2 made the structures and vibrations, from starts that learned potentials proposed, and r²SCAN+rVV10, optB88-vdW and RPBE are single points on those structures. optB88-vdW is close kin to rev-vdW-DF2, so their agreement shows little. RPBE has no dispersion, so it binds large fragments too weakly, to the slab and to each other. A star marks what is adsorbed. Energies are electronic, with no zero-point energy unless they say so. PET-MAD ran with D3 dispersion. The slab is W24Si60, with its lowest 48 atoms held, in a cell of 1.24 nm² by 22.5 Å, with a dipole correction. Its k-mesh is 2×2 shifted for structures and 3×3 for energies, which are extrapolated from a Gaussian smearing of 0.2 eV. Each energy had a search for lower electronic states. rev-vdW-DF2's also tested for a magnet, and the other methods have spin only where it found one. Each layer is the lowest that was found with every copy whole and touching the slab, and with no atom of the slab over about 1.8 Å from its site. It has to repeat with the cell, so an order that doesn't fit is missed. Copies may not come within bonding distance, of about 1.25 single bonds, except by metal, Si or B atoms, or as bare P. Nothing here tests a layer against breaking up, or against a compound of the film.", "known_errors": ["Against 9 binding energies of H, O and small molecules on Ru, Rh and Ir, derived from measurements, the mean absolute error was 0.33 eV (29% of the mean size) in rev-vdW-DF2, 0.49 (43%) in r²SCAN+rVV10, 0.33 (29%) in optB88-vdW and 0.29 (25%) in RPBE. In rev-vdW-DF2, all of them were too strong. RPBE's error is mostly that of NH₃ and two alkanes, which it binds too weakly or not at all. In rev-vdW-DF2, 7 differences between them of over 0.2 eV (0.61 on average) were 25% off, and 100% had the right sign. So rev-vdW-DF2 missed our pass mark (0.2 eV and 25%, with differences under 50% off and 85% right in sign). Trends between faces are barely tested. No measured case had a halogen, a precursor or a large ligand, or was on Mo or a compound.", "Against the 7 densest layers seen in vacuum on Ru and Rh, the mean absolute error was 0.10 of a layer (17% of the mean size) in rev-vdW-DF2, 0.14 (23%) in r²SCAN+rVV10, 0.10 (17%) in optB88-vdW and 0.08 (14%) in RPBE. Ours end where one more molecule binds by under 30 kT, partly at assumed temperatures, and Cl's and Br's were 56% and 31% too dense in rev-vdW-DF2, though slow sticking may limit the measured ones. Against 2 measured falls of binding with coverage on Ru, the mean absolute error was 0.18 eV (41% of the mean size) in rev-vdW-DF2, 0.15 (34%) in r²SCAN+rVV10, 0.18 (40%) in optB88-vdW and 0.07 (16%) in RPBE. So rev-vdW-DF2 met our pass mark (20% in the layers, and 0.2 eV and 50% in the falls). No measured case was of a large ligand, or on Mo or a compound.", "For 42 random fragments and faces, a search twice as long from another seed differed by 0.010 eV a copy on average over 216 counts (4% of their mean change with coverage), and 0.24 at worst, where no atom of the slab had moved by over 0.8 Å. Where one had, it was 0.037 eV a copy on average over 69 counts (11% of their mean change with coverage), and 0.23 at worst.", "In 54 random cases with no spin in the narrower cells, VASP's r²SCAN+rVV10 gave the changes in a copy's mean energy with coverage within 0.011 eV of this program's on average (2.4% of their mean size), and 0.05 eV at worst."], "search": "At each count the learned potential PET-MAD began 64 to 112 relaxations, of ordered and random arrangements and of changes to the lowest. Another learned potential also ranked the lowest, with short anneals. DFT relaxed up to 4 of each count, and a lower one may exist.", "reaction": "½ H2(g) → H*", "how_to_read": "A further copy's energy is the mean for those added since the row before. Structures have z from the clean slab's highest atom. Only the last listed copy vibrates, with everything else still, and it needn't be a typical one.", "clean_face_in_rev-vdW-DF2": {"sides_Å": [[12.88, 0.0], [-3.26, 9.66]], "repeats_of_its_smallest_cell": 6, "work_function_eV": 4.63, "highest_atoms_Å": "Si 4.67 4.68 -1.62; Si 7.90 1.46 -1.62; Si 11.11 4.68 -1.62; Si 1.46 1.46 -1.62; Si 1.44 7.89 -1.62; Si 7.88 7.90 -1.62; W 7.12 3.92 -1.21; W 10.36 0.70 -1.21; W 0.68 3.92 -1.21; W 3.92 0.70 -1.21; W 3.89 7.14 -1.21; W 10.33 7.14 -1.21; Si 6.29 6.27 -0.50; Si 9.53 3.05 -0.50; Si -0.15 6.27 -0.50; Si 3.09 3.05 -0.50; Si 3.06 9.49 -0.50; Si 9.50 9.49 -0.50; Si 5.70 2.22 0.00; Si 5.67 8.66 0.00; Si 12.14 2.22 0.00; Si -0.76 8.66 0.00; Si 2.47 5.44 0.00; Si 8.91 5.44 0.00"}, "layers": [{"copies": 1, "per_nm²": 0.8, "each_further_copy_eV": {"rev-vdW-DF2": -0.57, "r²SCAN+rVV10": -0.68, "optB88-vdW": -0.58, "RPBE": -0.52, "range": "0.16 eV, 27% of their mean size (0.11 eV without RPBE)", "signs": "agree"}, "in_rev-vdW-DF2": {"copies_by_their_bonds": {"H to 1 Si": 1}, "bonds_to_the_slab_Å": {"H–Si": "1.51"}, "mean_bader_charge_e": -0.62, "work_function_eV": 4.63, "largest_move_of_a_slab_atom_Å": 0.11, "the_last_copy's_wavenumbers_cm-1": "500 586 2018", "structure_Å": "H 8.80 5.43 1.62"}}, {"copies": 3, "per_nm²": 2.4, "each_further_copy_eV": {"rev-vdW-DF2": -0.52, "r²SCAN+rVV10": -0.6, "optB88-vdW": -0.53, "RPBE": -0.47, "range": "0.13 eV, 25% of their mean size (0.08 eV without RPBE)", "signs": "agree"}, "mean_of_all_copies_eV": {"rev-vdW-DF2": -0.54, "r²SCAN+rVV10": -0.63, "optB88-vdW": -0.55, "RPBE": -0.49}, "in_rev-vdW-DF2": {"copies_by_their_bonds": {"H to 1 Si": 3}, "bonds_to_the_slab_Å": {"H–Si": "1.51"}, "to_the_nearest_other_copy_Å": "4.55 to 4.60", "mean_bader_charge_e": -0.62, "work_function_eV": 4.68, "largest_move_of_a_slab_atom_Å": 0.16, "the_last_copy's_wavenumbers_cm-1": "508 586 2015", "structure_Å": "H 2.34 5.45 1.62; H 8.77 5.44 1.62; H -0.92 8.69 1.61"}}, {"copies": 6, "per_nm²": 4.8, "each_further_copy_eV": {"rev-vdW-DF2": -0.38, "r²SCAN+rVV10": -0.44, "optB88-vdW": -0.38, "RPBE": -0.32, "range": "0.12 eV, 32% of their mean size (0.06 eV without RPBE)", "signs": "agree"}, "mean_of_all_copies_eV": {"rev-vdW-DF2": -0.46, "r²SCAN+rVV10": -0.54, "optB88-vdW": -0.47, "RPBE": -0.4}, "in_rev-vdW-DF2": {"copies_by_their_bonds": {"H to 1 Si": 5, "H to 1 W": 1}, "bonds_to_the_slab_Å": {"H–Si": "1.50 to 1.51", "H–W": "1.75"}, "to_the_nearest_other_copy_Å": "2.30 to 4.54", "mean_bader_charge_e": -0.57, "work_function_eV": 4.77, "largest_move_of_a_slab_atom_Å": 0.22, "the_last_copy_is_bonded": "H to 1 Si", "the_last_copy's_wavenumbers_cm-1": "505 585 2013", "structure_Å": "H 0.48 3.71 0.59; H 11.98 2.18 1.62; H 5.51 2.27 1.62; H 2.33 5.48 1.62; H 8.75 5.47 1.61; H -0.93 8.69 1.62"}}, {"copies": 9, "per_nm²": 7.2, "each_further_copy_eV": {"rev-vdW-DF2": -0.34, "r²SCAN+rVV10": -0.41, "optB88-vdW": -0.33, "RPBE": -0.25, "range": "0.16 eV, 48% of their mean size (0.08 eV without RPBE)", "signs": "agree"}, "mean_of_all_copies_eV": {"rev-vdW-DF2": -0.42, "r²SCAN+rVV10": -0.49, "optB88-vdW": -0.42, "RPBE": -0.35}, "in_rev-vdW-DF2": {"copies_by_their_bonds": {"H to 1 Si": 6, "H to 1 W": 3}, "bonds_to_the_slab_Å": {"H–Si": "1.50 to 1.51", "H–W": "1.75"}, "to_the_nearest_other_copy_Å": "2.27 to 4.48", "mean_bader_charge_e": -0.52, "work_function_eV": 4.82, "largest_move_of_a_slab_atom_Å": 0.19, "the_last_copy_is_bonded": "H to 1 W", "the_last_copy's_wavenumbers_cm-1": "453 613 1821", "structure_Å": "H 2.26 5.45 1.60; H 8.87 5.39 1.63; H 6.99 3.64 0.58; H 5.55 2.18 1.61; H 3.80 6.86 0.57; H -0.92 8.70 1.61; H 12.05 2.21 1.63; H 5.60 8.56 1.61; H 10.14 0.46 0.58"}}, {"copies": 12, "per_nm²": 9.6, "each_further_copy_eV": {"rev-vdW-DF2": -0.37, "r²SCAN+rVV10": -0.46, "optB88-vdW": -0.33, "RPBE": -0.25, "range": "0.21 eV, 60% of their mean size (0.13 eV without RPBE)", "signs": "agree"}, "mean_of_all_copies_eV": {"rev-vdW-DF2": -0.41, "r²SCAN+rVV10": -0.49, "optB88-vdW": -0.4, "RPBE": -0.33}, "in_rev-vdW-DF2": {"copies_by_their_bonds": {"H to 1 W": 6, "H to 1 Si": 6}, "bonds_to_the_slab_Å": {"H–Si": "1.50", "H–W": "1.75"}, "to_the_nearest_other_copy_Å": "2.29", "mean_bader_charge_e": -0.47, "work_function_eV": 4.68, "largest_move_of_a_slab_atom_Å": 0.18, "the_last_copy_is_bonded": "H to 1 Si", "the_last_copy's_wavenumbers_cm-1": "518 754 2058", "structure_Å": "H 3.76 6.86 0.57; H 3.79 0.42 0.57; H 13.44 3.64 0.57; H 10.20 6.86 0.57; H 10.23 0.42 0.57; H 7.00 3.64 0.57; H 12.07 2.13 1.61; H 8.83 5.34 1.61; H 5.60 8.57 1.61; H 5.63 2.12 1.61; H 2.40 5.35 1.61; H -0.84 8.56 1.61"}}, {"copies": 15, "per_nm²": 12.1, "each_further_copy_eV": {"rev-vdW-DF2": 0.21, "r²SCAN+rVV10": 0.19, "optB88-vdW": 0.22, "RPBE": 0.36, "range": "0.17 eV, 69% of their mean size (0.03 eV without RPBE)", "signs": "agree"}, "mean_of_all_copies_eV": {"rev-vdW-DF2": -0.28, "r²SCAN+rVV10": -0.35, "optB88-vdW": -0.27, "RPBE": -0.19}, "in_rev-vdW-DF2": {"copies_by_their_bonds": {"H to 1 Si": 8, "H to 1 W": 6, "H to 1 Si and 1 W": 1}, "bonds_to_the_slab_Å": {"H–Si": "1.50 to 1.73", "H–W": "1.75 to 1.82"}, "to_the_nearest_other_copy_Å": "2.15 to 2.73", "mean_bader_charge_e": -0.49, "work_function_eV": 4.21, "largest_move_of_a_slab_atom_Å": 0.7, "the_last_copy_is_bonded": "H to 1 W", "the_last_copy's_wavenumbers_cm-1": "416 606 1678", "structure_Å": "H 5.48 8.69 1.64; H 10.16 6.86 0.61; H 11.20 0.01 0.33; H 6.75 3.81 0.58; H 3.71 6.85 0.60; H 0.56 0.70 0.49; H 3.81 3.82 0.49; H 5.68 2.09 1.64; H 2.12 5.58 1.63; H -0.80 8.54 1.64; H 11.74 2.42 1.59; H 0.54 3.59 0.57; H 3.68 0.57 0.61; H 8.47 5.69 1.65; H 9.49 1.30 0.33"}}, {"copies": 18, "per_nm²": 14.5, "each_further_copy_eV": {"rev-vdW-DF2": 0.22, "r²SCAN+rVV10": 0.23, "optB88-vdW": 0.19, "RPBE": 0.35, "range": "0.16 eV, 65% of their mean size (0.04 eV without RPBE)", "signs": "agree"}, "mean_of_all_copies_eV": {"rev-vdW-DF2": -0.2, "r²SCAN+rVV10": -0.26, "optB88-vdW": -0.2, "RPBE": -0.1}, "in_rev-vdW-DF2": {"copies_by_their_bonds": {"H to 1 Si": 10, "H to 1 W": 5, "H to 1 Si and 1 W": 3}, "bonds_to_the_slab_Å": {"H–Si": "1.50 to 1.90", "H–W": "1.74 to 1.83"}, "to_the_nearest_other_copy_Å": "1.92 to 2.73", "mean_bader_charge_e": -0.5, "work_function_eV": 4.5, "largest_move_of_a_slab_atom_Å": 0.71, "the_last_copy_is_bonded": "H to 1 W", "the_last_copy's_wavenumbers_cm-1": "537 632 1770", "structure_Å": "H 2.31 5.45 1.63; H 6.94 3.57 0.58; H 4.70 6.43 0.33; H 3.59 0.54 0.57; H 0.49 3.55 0.55; H 6.94 7.16 0.46; H 0.60 0.60 0.59; H -0.76 8.52 1.60; H 11.75 2.45 1.62; H 8.85 5.34 1.65; H 5.32 8.79 1.58; H 11.26 -0.25 0.20; H 9.95 7.10 0.59; H 2.96 7.74 0.29; H 5.24 2.54 1.61; H 2.53 2.56 1.43; H -0.69 5.72 1.49; H 9.77 0.91 0.55"}}, {"copies": 21, "per_nm²": 16.9, "each_further_copy_eV": {"rev-vdW-DF2": 0.05, "r²SCAN+rVV10": 0.03, "optB88-vdW": -0.03, "RPBE": 0.15, "range": "0.18 eV, of values near zero (0.08 eV without RPBE)", "signs": "too near zero to tell"}, "mean_of_all_copies_eV": {"rev-vdW-DF2": -0.17, "r²SCAN+rVV10": -0.21, "optB88-vdW": -0.17, "RPBE": -0.06}, "in_rev-vdW-DF2": {"copies_by_their_bonds": {"H to 1 Si": 12, "H to 1 W": 6, "H to 2 Si": 3}, "bonds_to_the_slab_Å": {"H–Si": "1.50 to 1.78", "H–W": "1.74 to 1.75"}, "to_the_nearest_other_copy_Å": "2.21 to 2.47", "mean_bader_charge_e": -0.54, "work_function_eV": 4.91, "largest_move_of_a_slab_atom_Å": 0.79, "the_last_copy_is_bonded": "H to 1 Si", "the_last_copy's_wavenumbers_cm-1": "639 718 2005", "structure_Å": "H 2.42 2.50 1.51; H 10.36 6.71 0.55; H 11.93 2.17 1.63; H 6.82 10.06 0.57; H 2.44 8.93 1.47; H 3.69 4.00 0.32; H 5.61 2.13 1.62; H 8.60 5.53 1.63; H 7.20 6.89 0.33; H 0.27 3.75 0.57; H 3.58 6.93 0.58; H 10.36 3.93 0.05; H 8.59 -0.85 1.62; H 9.02 2.59 1.50; H 2.30 5.36 1.63; H 6.82 3.65 0.57; H 5.68 5.62 1.52; H -0.81 8.51 1.64; H 3.56 0.43 0.56; H 0.43 0.80 0.33; H 12.06 -0.74 1.53"}}, {"copies": 24, "per_nm²": 19.3, "mean_of_all_copies_eV": {"rev-vdW-DF2": -0.11, "r²SCAN+rVV10": -0.16, "optB88-vdW": -0.12, "RPBE": -0.01}, "in_rev-vdW-DF2": {"copies_by_their_bonds": {"H to 1 Si": 13, "H to 1 W": 5, "H to 2 Si": 4, "H to 1 Si and 1 W": 2}, "bonds_to_the_slab_Å": {"H–Si": "1.50 to 1.77", "H–W": "1.74 to 1.82"}, "to_the_nearest_other_copy_Å": "1.88 to 2.36", "mean_bader_charge_e": -0.55, "work_function_eV": 4.79, "largest_move_of_a_slab_atom_Å": 0.82, "the_last_copy_is_bonded": "H to 1 W", "the_last_copy's_wavenumbers_cm-1": "436 625 1825", "structure_Å": "H 7.34 0.33 0.25; H 8.80 8.93 1.55; H 11.97 2.13 1.63; H 8.06 3.21 0.27; H 10.23 3.82 0.51; H 7.19 6.95 0.37; H 0.47 0.77 0.35; H 6.43 1.60 1.39; H 2.51 8.82 1.49; H 0.58 3.69 0.60; H 5.69 5.71 1.51; H 3.40 6.88 0.50; H 6.30 3.82 0.47; H 10.13 6.80 0.59; H 8.54 5.52 1.60; H -0.97 8.59 1.65; H 2.39 2.42 1.43; H 4.68 3.04 1.44; H 3.64 0.46 0.63; H -0.87 5.68 1.53; H 0.40 7.21 0.35; H 2.47 5.25 1.58; H 5.39 8.63 1.61; H 9.90 0.60 0.57"}}, {"copies": 29, "per_nm²": 23.3, "mean_of_all_copies_eV": {"rev-vdW-DF2": -0.04, "r²SCAN+rVV10": -0.08, "optB88-vdW": -0.05, "RPBE": 0.07}, "in_rev-vdW-DF2": {"copies_by_their_bonds": {"H to 1 Si": 17, "H to 1 Si and 1 W": 6, "H to 1 W": 3, "H to 2 Si": 3}, "bonds_to_the_slab_Å": {"H–Si": "1.49 to 1.83", "H–W": "1.73 to 1.88"}, "to_the_nearest_other_copy_Å": "1.93 to 2.37", "copies_under_a_slab_atom": 2, "mean_bader_charge_e": -0.56, "work_function_eV": 4.64, "largest_move_of_a_slab_atom_Å": 1.08, "the_last_copy_is_bonded": "H to 1 Si", "the_last_copy's_wavenumbers_cm-1": "584 892 1637", "structure_Å": "H 5.71 5.90 1.44; H 9.53 4.93 1.56; H 8.91 8.99 1.51; H 7.27 3.99 0.80; H 10.16 6.91 0.67; H 5.36 8.65 1.60; H 7.31 2.24 -0.47; H 10.50 -0.06 0.46; H 3.66 6.70 0.52; H 4.93 3.61 1.81; H 9.47 1.56 0.25; H 0.36 0.88 0.24; H -1.70 9.60 1.43; H 3.72 3.95 0.01; H 10.54 3.67 0.39; H 7.24 0.36 0.29; H 2.44 8.82 1.47; H -0.11 8.00 1.45; H 2.18 5.38 1.60; H -0.73 5.60 1.46; H 0.29 10.01 0.58; H 6.51 1.84 1.70; H 0.87 6.75 0.27; H -1.00 2.15 1.58; H 4.76 1.85 0.09; H 2.48 2.47 1.39; H 7.96 6.56 1.44; H 0.38 3.66 0.54; H 6.88 7.31 -0.13"}}], "denser_layers": "The search stopped at our limit of 24 copies a nm². The last rows may lie past any real saturation.", "unevenness": "In rev-vdW-DF2 these counts lie above patches of a thinner and a denser layer: 18 (0.34 eV a cell). Either the copies gather into islands, or the denser layer rebuilds the face, or the cell or the search missed a lower arrangement.", "whether_the_methods_agree_on_further_copies": {"margin_eV": 0.05, "on_each_member's_sign": {"agree": 7, "disagree": 0, "too_close_to_tell": 1}, "on_each_pair's_order": {"agree": 23, "disagree": 0, "too_close_to_tell": 5}}, "doubts": ["Some of these results are doubtful; see the notes after them."], "notes_on_the_results": {"doubts": ["With 24, 29 in the cell, atoms of the slab move by up to 1.1 Å, which the listed structures don't show. So those energies include a lifting of atoms or a rebuilding of the face, which wasn't searched for itself. They can lie several eV a cell above the lowest, so no further copy's energy is listed between such a row and the next."]}, "run_times": ["a search for a fragment's layers with the learned potential PET-MAD (113 atoms): 2,451 s on 16 vCPUs (AMD EPYC).", "anneals by molecular dynamics, and relaxations with a learned potential, and not DFT, 10 runs (85 to 113 atoms): 94 to 149 s each on one shared H100.", "relaxations with a learned potential, and not DFT, 10 runs (85 to 113 atoms): 2 s each on one shared H100.", "rev-vdW-DF2 relaxation of a slab in our DFT code, 38 runs (84 to 113 atoms): 26 to 182 s each on 16 vCPUs (AMD EPYC).", "rev-vdW-DF2 single point on a slab in our DFT code, with a search for lower electronic states, 12 runs (84 to 113 atoms): 18 to 300 s each on 16 vCPUs (AMD EPYC).", "r²SCAN+rVV10 single point on a slab in our DFT code, with a search for lower electronic states, 11 runs (84 to 113 atoms): 68 to 148 s each on 16 vCPUs (AMD EPYC).", "optB88-vdW single point on a slab in our DFT code, with a search for lower electronic states, 11 runs (84 to 113 atoms): 23 to 44 s each on 16 vCPUs (AMD EPYC).", "RPBE single point on a slab in our DFT code, with a search for lower electronic states, 11 runs (84 to 113 atoms): 18 to 42 s each on 16 vCPUs (AMD EPYC).", "rev-vdW-DF2 force constants of an adsorbate by finite differences in our DFT code, 10 runs (85 to 113 atoms): 52 to 94 s each on 16 vCPUs (AMD EPYC)."]}